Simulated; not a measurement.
{"formula": "Ta6Mn5Ir", "space_group": "Immm", "property": "relaxed structure and formation energy", "method": {"name": "r²SCAN", "program": "our DFT code", "known_error": "On alloys and other crystals with few anions or none in our tests, it missed measured formation enthalpies by 0.05 eV per atom and volumes by 1.5% on average. Its competing phases and elements may have used any of our builds. Put on one zero, their energies agreed within 0.13 meV per atom in nine of ten, but about one magnetic run in fifty ended in another state."}, "notes": ["A learned potential took the relaxation's first steps, and DFT finished it. No distortion of lower symmetry was looked for, except any that an order of spins or orbitals brings, so the crystal may be unstable against one.", "The values with spin–orbit coupling rest on a further run, with no atom moved. All the others leave it out. In our tests on six compounds, our DFT code and VASP differed by 0.01 eV per atom on average in the coupling's effect on the formation energy.", "The hull is built from a list of measured and predicted phases of these elements, in the same method. Most of those were relaxed by a learned potential and then loosely by DFT, which in a few left the potential's cell as it was.", "In our tests the cohesive energies of 22 transition metals missed by 0.4 eV per atom on average, and a compound carries its elements' errors in proportion.", "The states at the Fermi level are averaged over about 0.1 eV.", "A label such as Ta1 counts that element's sites, in the structure's order.", "The formation energy is relative to bcc Ta, antiferromagnetic δ-Mn (lower in r²SCAN than its usual form) and fcc Ir.", "Our list of phases has no other structure of this formula, so none was compared."], "values": {"formation_energy_eV_per_atom": -0.183, "energy_above_hull_meV_per_atom": 66, "cohesive_energy_eV_per_atom": 6.1, "band_gap_eV": 0.0, "states_at_fermi_level_per_eV_per_atom": 0.36, "unenhanced_sommerfeld_coefficient_mJ_per_K2_per_mol_of_atoms": 0.85, "density_g_per_cm3": 14.84, "volume_Å3_per_atom": 14.47, "magnetic_order": "none", "formation_energy_with_spin_orbit_eV_per_atom": -0.198, "band_gap_with_spin_orbit_eV": 0.0, "states_at_fermi_level_with_spin_orbit_per_eV_per_atom": 0.36, "dimensions_of_bonding": 3, "is_polar": false, "nearest_neighbours_Å": {"Ta–Mn": 2.61, "Ta–Ir": 2.7}, "neighbours": {"Ta1": "6 Mn (4 at 2.62 and 2 at 2.68 Å), 2 Ir at 2.70 Å and 6 Ta (1 at 2.94, 4 at 3.11 and 1 at 3.21 Å)", "Ta2": "7 Mn at 2.61 to 2.68 Å, 1 Ir at 2.72 Å and 6 Ta at 2.99 to 3.14 Å", "Mn1": "8 Ta (4 at 2.62 and 4 at 2.68 Å), 4 Mn at 3.07 Å and 2 Ir at 3.08 Å", "Mn2": "8 Ta (2 at 2.62, 2 at 2.63 and 4 at 2.64 Å) and 6 Mn (2 at 3.07 and 4 at 3.08 Å)", "Mn3": "8 Ta (2 at 2.61 and 6 at 2.68 Å), 2 Ir at 3.05 Å and 4 Mn at 3.08 Å", "Ir": "8 Ta (4 at 2.70 and 4 at 2.72 Å) and 6 Mn (4 at 3.05 and 2 at 3.08 Å)"}, "lowest_mixture_of_other_formulas": [{"formula": "TaMn", "space_group": "Pm-3m", "share_of_atoms": 0.667, "formation_energy_eV_per_atom": -0.131, "structure_is_by_analogy": true}, {"formula": "Ta3Ir", "space_group": "Pm-3n", "share_of_atoms": 0.222, "formation_energy_eV_per_atom": -0.542, "structure_is_by_analogy": true}, {"formula": "Mn3Ir", "space_group": "Pm-3m", "share_of_atoms": 0.111, "formation_energy_eV_per_atom": -0.363, "structure_is_by_analogy": true}], "energy_above_that_mixture_meV_per_atom": 66}, "structure": {"cell": {"a": 4.345, "b": 6.152, "c": 12.996}, "sites": [["Ta", "4g", 0, 0.2393, 0], ["Ta", "8l", 0, 0.255, 0.3292], ["Mn", "2b", 0, 0.5, 0.5], ["Mn", "4i", 0, 0, 0.1667], ["Mn", "4j", 0.5, 0, 0.3352], ["Ir", "2c", 0.5, 0.5, 0]], "relaxed_in": "r²SCAN", "before_relaxation": {"source": "a calculated one from the Alexandria database", "space_group": "Immm", "cell": {"a": 4.353, "b": 6.209, "c": 13.078}, "sites": [["Ta", "4g", 0, 0.2391, 0], ["Ta", "8l", 0, 0.2549, 0.3297], ["Mn", "2b", 0, 0.5, 0.5], ["Mn", "4i", 0, 0, 0.1669], ["Mn", "4j", 0.5, 0, 0.335], ["Ir", "2c", 0.5, 0.5, 0]]}}, "notes_on_the_results": {"notes": ["No lower state came from starting with parallel or opposed spins."]}, "run_times": {"relaxation_and_ground_state": ["The learned potential PET-OMat, first guess at the structure, which DFT may not use (12 atoms): 11 s on 4 vCPUs (Intel Xeon).", "Our DFT code, r²SCAN single point, 14 runs (12 atoms): from 13 s (400 k-points, light settings) to 2.7 min (243 k-points, spin-polarised, light settings) on 4 vCPUs, summing to 10 min.", "Our DFT code, r²SCAN single point, 12 runs: from 10 s (12 atoms, 240 k-points, spin-polarised, light settings) to 2.9 min (24 atoms, 200 k-points, spin-polarised, light settings) on 16 vCPUs, summing to 9.4 min.", "Our DFT code, r²SCAN relaxation, 4 runs (12 atoms): from 20 s to 24 s (both of those: 192 k-points, spin-polarised, 8 steps) on 16 vCPUs, summing to 87 s.", "Our DFT code, r²SCAN single point (12 atoms, 240 k-points, spin-polarised, light settings): 24 s on 16 vCPUs (AMD EPYC).", "Our DFT code, r²SCAN single point with band energies (12 atoms, 243 k-points, bands at 220 k-points): 13 s on 16 vCPUs (AMD EPYC).", "Our DFT code, r²SCAN single point with density of states (12 atoms, 135 k-points, 1,080-point k-mesh for the density of states): 8 s on 16 vCPUs (AMD EPYC).", "Our DFT code, r²SCAN+SOC single point with density of states (12 atoms, 135 k-points, 1,080-point k-mesh for the density of states): 60 s on 16 vCPUs (Intel Xeon).", "Together these used 4.0 vCPU-hours."]}}